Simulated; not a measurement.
{"formula": "La4AuSe3", "space_group": "P2/c", "property": "band gap", "method": {"name": "HSE06, without phonons or spin–orbit coupling", "program": "dft", "known_error": "In our tests HSE06 closed several narrow gaps, of up to 0.3 eV, and an optical one of 0.75 eV. A zero can also be false where the real crystal has a lower symmetry."}, "notes": ["The calculation keeps the crystal's symmetry, so it could miss a gap that needs orbitals or charges to order, or atoms to pair."], "structure": {"cell": {"a": 7.549, "b": 8.663, "c": 7.438, "beta": 109.41}, "sites": [["La", "4g", 0.2482, 0.1251, 0.001], ["La", "4g", 0.252, 0.3742, 0.5015], ["Au", "2e", 0, 0.6242, 0.25], ["Se", "2e", 0, 0.1243, 0.25], ["Se", "2f", 0.5, 0.3726, 0.25], ["Se", "2f", 0.5, 0.8792, 0.25]], "relaxed_in": "r²SCAN+rVV10", "starting_structure": "a calculated one from the Alexandria database"}, "values": {"band_gap_eV": 0.0, "band_gap_with_spin_orbit_eV": null}, "ground_state": {"method": "r²SCAN+rVV10", "program": "dft", "energy_above_hull_meV_per_atom": 33, "band_gap_eV": 0.0, "band_gap_with_spin_orbit_eV": 0.0, "magnetic_order": "none"}, "notes_on_the_results": {"notes": ["HSE06 with spin–orbit coupling wasn't run, since so plain a metal would have no gap with it either."]}, "run_times": {"this_property": ["HSE06 single point with band energies (16 atoms, 40 k-points, bands at 12 k-points): 93 s on 32 vCPUs (Intel Xeon)."]}}